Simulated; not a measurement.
{"formula": "NiRhPtZn", "space_group": "F-43m", "property": "magnetic ground state among collinear orders", "method": {"name": "r²SCAN", "program": "dft", "known_error": "On metals of V to Ni other than oxides and halides in our tests, it told rightly whether a magnet has a net moment or is an antiferromagnet in 82 of 96, made strong magnets' net moments 14% too large on average, and gave moments to 13 of 22 that have no magnetic order. Its competing phases and elements may have used any of our builds. Put on one zero, their energies agreed within 0.13 meV per atom in nine of ten, but about one magnetic run in fifty ended in another state."}, "notes": ["The moments are spins alone, and a site's is that within a sphere whose radius is about 0.4 of its atom's shortest bond.", "The values with spin–orbit coupling rest on a further run, with no atom moved and the spins started along c. All the others leave it out.", "Moments that are too large can reverse the polarisation's sign, as they do in iron.", "In our tests r²SCAN made most magnetic metals' net moments too large, a few by over half. A weak moment can be several times too large, and even a large one may not be real."], "caution": "Some of these results are doubtful; see the notes after them.", "values": {"magnetic_order": "ferromagnetic", "kind_of_order_is_decided_in_this_method": true, "net_moment_μB_per_formula_unit": 1.93, "magnetisation_T": 0.42, "site_moments_μB": {"Ni": 1.1, "Rh": 0.69, "Pt": 0.27}, "with_spin_orbit": {"sizes_of_spin_moments_μB": {"Ni": 1.08, "Rh": 0.68, "Pt": 0.27}, "net_spin_moment_μB_per_formula_unit": 1.9}, "without_it_on_the_same_k_points": {"sizes_of_spin_moments_μB": {"Ni": 1.1, "Rh": 0.69, "Pt": 0.27}, "net_spin_moment_μB_per_formula_unit": 1.93}, "list_of_orders": [{"order": "parallel spins with another filling of the orbitals", "energy_meV_per_magnetic_atom": -5.2}, {"order": "parallel spins", "energy_meV_per_magnetic_atom": 0}, {"order": "spins opposed in 1/4 of the Ni–Rh pairs at 2.58 Å, half of the Ni–Ni pairs at 4.22 Å and none of the Rh–Rh pairs at 4.22 Å (0.5 μB on Rh)", "energy_meV_per_magnetic_atom": 27}]}, "structure": {"cell": {"a": 5.962}, "sites": [["Ni", "4a", 0, 0, 0], ["Rh", "4c", 0.25, 0.25, 0.25], ["Pt", "4d", 0.75, 0.75, 0.75], ["Zn", "4b", 0.5, 0.5, 0.5]], "relaxed_in": "r²SCAN", "starting_structure": "a calculated one from the Alexandria database"}, "ground_state": {"method": "r²SCAN", "program": "dft", "energy_above_hull_meV_per_atom": 50}, "notes_on_the_results": {"notes": ["By their coarse meshes of k-points, the list's energies can be several meV off.", "The polarisation is averaged over about 0.1 eV, and is negative since it favours the minority spin.", "This is the lowest state found from ten collinear starts. The list's distances and energies, per Ni or Rh atom, are from rougher runs with fewer k-points, on the structure relaxed from parallel spins. The differences below zero are too small for those runs to tell, and the lowest had no final run. One opposed order ends in a cell of another shape, which differs from this one by a strain of up to 11%, and lies 35 meV per Ni or Rh atom above this state. That isn't a coupling of the spins. The list leaves out further states, from +41 up."]}}